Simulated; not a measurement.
{"formula": "VMn2Ir", "space_group": "Fm-3m", "property": "magnetic ground state among collinear orders", "method": {"name": "r²SCAN", "program": "dft", "known_error": "On metals of V to Ni other than oxides and halides in our tests, it told rightly whether a magnet has a net moment or is an antiferromagnet in 82 of 96, made strong magnets' net moments 14% too large on average, and gave moments to 13 of 22 that have no magnetic order. Its competing phases and elements may have used any of our builds. Put on one zero, their energies agreed within 0.13 meV per atom in nine of ten, but about one magnetic run in fifty ended in another state."}, "notes": ["The moments are spins alone, and a site's is that within a sphere whose radius is about 0.4 of its atom's shortest bond.", "The values with spin–orbit coupling rest on a further run, with no atom moved and the spins started along c. All the others leave it out.", "The polarisation is averaged over about 0.1 eV.", "Moments that are too large can reverse the polarisation's sign, as they do in iron.", "In our tests r²SCAN made most magnetic metals' net moments too large, a few by over half. A weak moment can be several times too large, and even a large one may not be real.", "r²SCAN's large moments on Mn made several metals' volumes over 5% too large in our tests."], "caution": "Some of these results are doubtful; see the notes after them.", "structure": {"cell": {"a": 6.038}, "sites": [["V", "4a", 0, 0, 0], ["Mn", "8c", 0.25, 0.25, 0.25], ["Ir", "4b", 0.5, 0.5, 0.5]], "relaxed_in": "r²SCAN", "starting_structure": "a calculated one from the Alexandria database"}, "values": {"magnetic_order": "ferrimagnetic", "kind_of_order_is_decided_in_this_method": true, "net_moment_μB_per_formula_unit": 4.2, "magnetisation_T": 0.89, "site_moments_μB": {"V": -2.24, "Mn": 3.34, "Ir": 0.3}, "spin_polarisation_at_fermi_level_percent": 43, "with_spin_orbit": {"sizes_of_spin_moments_μB": {"V": 2.23, "Mn": 3.33, "Ir": 0.28}, "net_spin_moment_μB_per_formula_unit": 4.19}, "without_it_on_the_same_k_points": {"sizes_of_spin_moments_μB": {"V": 2.24, "Mn": 3.34, "Ir": 0.3}, "net_spin_moment_μB_per_formula_unit": 4.2}, "list_of_orders": [{"order": "the ground state's order (spins opposed in all of the Mn–V pairs at 2.61 Å and none of the Mn–Mn pairs at 3.02 Å)", "energy_meV_per_magnetic_atom": 0}, {"order": "spins opposed in 3/4 of the Mn–V pairs at 2.61 Å and half of the Mn–Mn pairs at 3.02 Å", "energy_meV_per_magnetic_atom": 206}, {"order": "spins opposed in half of the Mn–V pairs at 2.61 Å and 1/3 of the Mn–Mn pairs at 3.02 Å", "energy_meV_per_magnetic_atom": 285}]}, "ground_state": {"method": "r²SCAN", "program": "dft", "energy_above_hull_meV_per_atom": 0}, "notes_on_the_results": {"notes": ["By their coarse meshes of k-points, the list's energies can be several meV off.", "Spins are opposed in all of the Mn–V pairs at 2.61 Å and in none of the Mn–Mn pairs at 3.02 Å.", "This is the lowest state found from eight collinear starts. The list's distances and energies, per V or Mn atom, are from rougher runs with fewer k-points, on the structure relaxed from parallel spins. Some spins of a parallel start turned over by themselves, so there is no relaxed parallel state to compare with. The list leaves out further states, from +315 up."]}}